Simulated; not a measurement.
{"formula": "Ti8CN3", "space_group": "C2/m", "property": "Bader charges", "method": {"name": "r²SCAN, with Bader's analysis of an all-electron density by linearised augmented plane waves (LAPW), on the structure that was relaxed by PAW", "program": "The DFT code, after a first analysis in the DFT code", "known_error": "LAPW is used since a first analysis by PAW showed a very flat density between the atoms. There a small change of the density can create, remove or multiply the electrons outside the atoms, and the DFT code warns that even a small error or strain can change an atom's charge by over 1 e. We give no figure for LAPW's own error, and these values are for one functional, one volume and one k-mesh, and for its default basis. A larger basis can still change or remove a faint maximum."}, "notes": ["Sites are numbered by element in the order of the structure's list, and are given only where an element's atoms differ by 0.05 e or more.", "A Bader charge is not an oxidation state: in a salt it's usually smaller, and in an alloy it also counts how the atoms share the space.", "Our own script averages the atoms' charges, and gives any maximum of the density on a bond between two like atoms of a non-metal or metalloid to those atoms.", "Electrons between the atoms, as in an electride, count as an atom's unless the density has a maximum there."], "caution": "The crystal's structure or ground state is in some doubt; see the notes after the results.", "values": {"mean_charges_e": {"Ti": 0.98, "C": -2.1, "N": -1.88}, "charges_of_unlike_sites_e": {"Ti1": 0.9, "Ti2": 1.07, "Ti3": 0.98}, "mean_basin_volumes_Å3": {"Ti": 12.8, "C": 13.0, "N": 11.4}, "electrons_outside_the_atoms_per_formula_unit": 0.11}, "structure": {"cell": {"a": 9.617, "b": 6.013, "c": 7.092, "beta": 132.74}, "sites": [["Ti", "4i", 0.2124, 0, 0.6663], ["Ti", "4i", 0.2895, 0, 0.3356], ["Ti", "8j", 0.0382, 0.2514, 0.8325], ["C", "2a", 0, 0, 0], ["N", "2b", 0, 0.5, 0], ["N", "4f", 0.25, 0.25, 0.5]], "relaxed_in": "r²SCAN", "starting_structure": "a calculated one from the Alexandria database"}, "ground_state": {"method": "r²SCAN", "program": "dft", "energy_above_hull_meV_per_atom": 37, "magnetic_order": "ferromagnetic", "kind_of_order_is_decided_in_this_method": false}, "notes_on_the_results": {"notes": ["The density has maxima away from the nuclei, whose 0.11 electrons per formula unit belong to no atom.", "Those maxima are faint: on the way to a nearby nucleus the density falls by at most 0.13%. The charges of a formula unit's atoms add up to the electrons outside the atoms, and so depend on them too.", "No other run in this record confirms LAPW's figures.", "The LAPW run was spin-polarised, and its cell of 12 atoms ended with an absolute magnetisation of 2.40 μB, for the first analysis's 2.38. Its warning lost_moment compares with the moments that it began with.", "The remaining notes are on the crystal's structure and ground state.", "The magnetic order is undecided, since the lowest states are too close to rank with confidence. DFT often gives a metal weak moments that the real one lacks, so this one's may not be real."]}, "run_times": {"this_property": ["r²SCAN single point with Bader charges (12 atoms, 576 k-points, spin-polarised): 23 s on 16 vCPUs (AMD EPYC).", "r²SCAN all-electron LAPW single point with Bader charges (12 atoms, 576 k-points, spin-polarised): 14 min on 4 vCPUs (Intel Xeon).", "Together these used 61 vCPU-minutes."]}}